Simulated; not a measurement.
{"formula": "In8Sn2Bi", "space_group": "C2/m", "property": "Bader charges", "method": {"name": "r²SCAN, with Bader's analysis of the density", "program": "our DFT code", "known_error": "In our tests on over 100 crystals, our DFT code's and VASP's mean charges of an element differed by 0.01 e in the median, and by about 0.3 e at most, in perchlorates, where our DFT code's match a calculation with all the electrons."}, "notes": ["A Bader charge is not an oxidation state: in a salt it's usually smaller, and in an alloy it also counts how the atoms share the space.", "Our own script averages the atoms' charges, and gives any maximum of the density on a bond between two like atoms of a non-metal or metalloid to those atoms.", "Electrons between the atoms, as in an electride, count as an atom's unless the density has a maximum there.", "The values leave out spin–orbit coupling.", "The remaining notes are on the crystal's structure and ground state.", "r²SCAN puts grey tin, the reference for Sn, about 0.1 eV per atom too far below white tin, the metal (against the real difference in Mehl et al., arXiv:2010.07168). So a metal's formation energy can be about 0.1 eV too high for each Sn atom, as our fit to measured intermetallics also finds, with a wide scatter. That changes its energy above the hull only where elemental Sn is a competing phase."], "caution": "The crystal's structure or ground state is in some doubt; see the notes after the results.", "structure": {"cell": {"a": 17.433, "b": 6.166, "c": 6.499, "beta": 118.61}, "sites": [["In", "4i", 0.1951, 0, 0.0147], ["In", "4i", 0.4169, 0, 1.0497], ["In", "8j", 0.0921, 0.249, 0.5176], ["Sn", "4i", 0.2648, 0, 0.5542], ["Bi", "2a", 0, 0, 0]], "relaxed_in": "r²SCAN", "starting_structure": "a calculated one from the Alexandria database"}, "values": {"mean_charges_e": {"In": 0.08, "Sn": -0.16, "Bi": -0.35}, "mean_basin_volumes_Å3": {"In": 26.8, "Sn": 28.6, "Bi": 34.7}}, "ground_state": {"method": "r²SCAN", "program": "our DFT code", "energy_above_hull_meV_per_atom": 95, "magnetic_order": "none"}, "notes_on_the_results": {"notes": ["The remaining notes are on the crystal's structure and ground state.", "The crystal's relaxation moved far from the starting structure."]}, "run_times": {"this_property": ["Our DFT code, r²SCAN single point with Bader charges (11 atoms, 336 k-points): 44 s on 16 vCPUs (AMD EPYC)."]}}